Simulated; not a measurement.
{"formula": "RhCu2", "space_group": "P-3m1", "property": "surface energy and work function", "of": {"face": "(1 0 -1 0)", "termination": "Cu, with Rh at 0.75 Å beneath it as cut"}, "method": {"name": "r²SCAN on a slab", "program": "dft", "known_error": "In our r²SCAN tests on four faces of Fe and Ni, work functions were 0.25 to 1.0 eV too low, and Fe's mean surface energy matched measurement; other magnets' are untested."}, "notes": ["The slab was started in the crystal's magnetic order, and no other was tried at the face.", "The surface stress is rough: in our test on one face of a metal, it went from 0.8 to 1.9 N/m with the mesh and the thickness.", "The cut breaks 36.5 Cu–Cu (2.51 to 2.62 Å), 12.2 Rh–Cu (2.62 Å) and 12.2 Rh–Rh (2.62 Å) bonds per nm², for the two new faces together.", "The slab is bare and stoichiometric. A learned potential (PET-OMat) chose its cut and starting positions, from which r²SCAN relaxed it. A reconstruction may have been missed, and no other thickness was tried."], "caution": "The crystal's structure or ground state is in some doubt; see the notes after the results.", "structure": {"cell": {"a": 2.617, "c": 6.279}, "sites": [["Rh", "1a", 0, 0, 0], ["Cu", "2d", "1/3", "2/3", 0.3408]], "relaxed_in": "r²SCAN", "starting_structure": "a calculated one from the Alexandria database", "slab": {"atoms": 30, "thickness_A": 11.3, "surface_cell": {"a": 2.62, "b": 12.56, "gamma": 90.0}}}, "values": {"surface_energy_J_per_m2": 2.0, "work_function_eV": 4.65, "tensile_surface_stress_averaged_over_directions_N_per_m": 1.0, "outer_atoms_move_out_from_slab_middle_A": {"Cu": -0.27}}, "ground_state": {"method": "r²SCAN", "program": "dft", "energy_above_hull_meV_per_atom": 34, "magnetic_order": "antiferromagnetic", "kind_of_order_is_decided_in_this_method": false}, "notes_on_the_results": {"notes": ["Another cut of this face gives 2.03 J/m².", "The remaining notes are on the crystal's structure and ground state.", "The magnetic order is undecided, since the lowest states are too close to rank with confidence. DFT often gives a metal weak moments that the real one lacks, so this one's may not be real."]}, "run_times": {"this_property": ["The learned potential PET-OMat, first guess at the structure, which DFT may not use (6 atoms): 11 s on 4 vCPUs (AMD EPYC).", "The learned potential PET-OMat, screening and relaxations of candidate slabs, 3 runs (at most 96 atoms): from 17 s (1 face) to 2.4 min (13 faces) on 16 vCPUs (AMD EPYC), summing to 3.5 min.", "r²SCAN relaxation in a fixed cell, 4 runs (spin-polarised, cell with vacuum, 4 steps): from 6 s (6 atoms, 196 k-points) to 76 s (30 atoms, 42 k-points) on 16 vCPUs, summing to 3.2 min.", "r²SCAN single point (6 atoms, 441 k-points, spin-polarised, cell with vacuum): 44 s on 4 vCPUs (Intel Xeon).", "r²SCAN single point, 6 runs (spin-polarised): from 11 s (6 atoms, 2,646 k-points) to 1.7 min (6 atoms, 3,045 k-points) on 16 vCPUs, summing to 5.9 min.", "Together these used 3.4 vCPU-hours.", "These runs were for 4 cuts of its faces together."]}}